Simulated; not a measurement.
{"formula": "TiNb2Cu", "space_group": "P4mm", "property": "relaxed structure and formation energy", "method": {"name": "r²SCAN", "program": "dft", "known_error": "On alloys and other crystals with few anions or none in our tests, it missed measured formation enthalpies by 0.05 eV per atom and volumes by 1.5% on average. Its competing phases and elements may have used any of our builds. Put on one zero, their energies agreed within 0.13 meV per atom in nine of ten, but about one magnetic run in fifty ended in another state."}, "notes": ["A learned potential took the relaxation's first steps, and DFT finished it. No distortion of lower symmetry was looked for, except any that an order of spins or orbitals brings, so the crystal may be unstable against one.", "The hull is built from a list of measured and predicted phases of these elements, in the same method. Most of those were relaxed by a learned potential and then loosely by DFT, which in a few left the potential's cell as it was.", "In our tests the cohesive energies of 22 transition metals missed by 0.4 eV per atom on average, and a compound carries its elements' errors in proportion.", "The states at the Fermi level are averaged over about 0.1 eV.", "A label such as Nb1 counts that element's sites, in the structure's order.", "The formation energy is relative to ω-Ti (lower in r²SCAN than its usual form), bcc Nb and fcc Cu.", "Our list of phases has no other structure of this formula, so none was compared."], "values": {"formation_energy_eV_per_atom": 0.032, "energy_above_hull_meV_per_atom": 103, "cohesive_energy_eV_per_atom": 5.33, "band_gap_eV": 0.0, "states_at_fermi_level_per_eV_per_atom": 0.91, "unenhanced_sommerfeld_coefficient_mJ_per_K2_per_mol_of_atoms": 2.14, "density_g_per_cm3": 7.63, "volume_Å3_per_atom": 16.17, "magnetic_order": "none", "dimensions_of_bonding": 3, "is_polar": true, "nearest_neighbours_Å": {"Ti–Cu": 2.74, "Nb–Cu": 2.77, "Nb–Nb": 2.77}, "neighbours": {"Ti": "4 Cu at 2.74 Å, 6 Nb (4 at 2.78, 1 at 2.94 and 1 at 3.04 Å) and 4 Ti at 3.29 Å", "Nb1": "4 Cu at 2.77 Å, 8 Nb (4 at 2.77 and 4 at 3.29 Å) and 2 Ti at 2.94 and 3.04 Å", "Nb2": "8 Nb (4 at 2.77 and 4 at 3.29 Å), 4 Ti at 2.78 Å and 2 Cu at 2.97 and 3.01 Å", "Cu": "4 Ti at 2.74 Å and 6 Nb (4 at 2.77, 1 at 2.97 and 1 at 3.01 Å)"}, "shortest_distances_of_other_pairs_Å": {"Cu–Cu": 3.29}, "lowest_mixture_of_other_formulas": [{"formula": "TiCu", "space_group": "P4/nmm", "share_of_atoms": 0.5, "formation_energy_eV_per_atom": -0.143, "structure_is_from": "the Materials Project"}, {"formula": "Nb", "share_of_atoms": 0.5}], "energy_above_that_mixture_meV_per_atom": 103}, "structure": {"cell": {"a": 3.289, "c": 5.979}, "sites": [["Ti", "1a", 0, 0, 0], ["Nb", "1a", 0, 0, 0.4922], ["Nb", "1b", 0.5, 0.5, 0.7443], ["Cu", "1b", 0.5, 0.5, 0.2408]], "relaxed_in": "r²SCAN", "before_relaxation": {"source": "a calculated one from the Alexandria database", "space_group": "P4mm", "cell": {"a": 3.315, "c": 6.012}, "sites": [["Ti", "1a", 0, 0, 0], ["Nb", "1a", 0, 0, 0.4964], ["Nb", "1b", 0.5, 0.5, 0.7476], ["Cu", "1b", 0.5, 0.5, 0.2425]]}}, "notes_on_the_results": {"notes": ["No lower state came from starting with parallel or opposed spins."]}, "run_times": {"relaxation_and_ground_state": ["The learned potential PET-MAD, first guess at the structure, which DFT may not use (4 atoms): 16 s on 4 vCPUs (Intel Xeon).", "r²SCAN single point, 15 runs: from 6 s (4 atoms, 512 k-points, light settings) to 33 s (8 atoms, 256 k-points, spin-polarised, light settings) on 4 vCPUs (Intel Xeon), summing to 3.9 min.", "r²SCAN relaxation (4 atoms, 576 k-points, 6 steps): 19 s on 4 vCPUs (Intel Xeon).", "r²SCAN relaxation (4 atoms, 3,136 k-points, 5 steps): 8 s on 16 vCPUs (AMD EPYC).", "r²SCAN single point with band energies (4 atoms, 648 k-points, bands at 306 k-points): 17 s on 4 vCPUs (Intel Xeon).", "Together these used 21 vCPU-minutes."]}}